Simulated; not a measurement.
{"formula": "Li3AlH6", "space_group": "R-3", "property": "Bader charges", "method": {"name": "r²SCAN, with Bader's analysis of the density", "program": "our DFT code", "known_error": "In our tests on over 100 crystals, our DFT code's and VASP's mean charges of an element differed by 0.01 e in the median, and by about 0.3 e at most, in perchlorates, where our DFT code's match a calculation with all the electrons."}, "notes": ["A Bader charge is not an oxidation state: in a salt it's usually smaller, and in an alloy it also counts how the atoms share the space.", "Our own script averages the atoms' charges, and gives any maximum of the density on a bond between two like atoms of a non-metal or metalloid to those atoms.", "The remaining notes are on the crystal's structure and ground state.", "The gap in r²SCAN is typically 20 to 30% too narrow, by our tests."], "values": {"mean_charges_e": {"Li": 0.89, "Al": 2.37, "H": -0.84}, "mean_basin_volumes_Å3": {"Li": 3.5, "Al": 4.4, "H": 11.9}}, "structure": {"cell": {"a": 7.984, "c": 9.411}, "sites": [["Li", "18f", 0.0431, 0.2685, 0.2078], ["Al", "3a", 0, 0, 0], ["Al", "3b", 0, 0, 0.5], ["H", "18f", 0.0227, 0.1828, 0.8883], ["H", "18f", 0.027, 0.195, 0.4003]], "relaxed_in": "r²SCAN", "starting_structure": "a measured one, of the deuterated compound, from the Crystallography Open Database"}, "ground_state": {"method": "r²SCAN", "program": "our DFT code", "energy_above_hull_meV_per_atom": 0, "magnetic_order": "none"}, "run_times": {"this_property": ["Our DFT code, r²SCAN single point with Bader charges (20 atoms, 250 k-points): 5 s on 16 vCPUs (AMD EPYC)."]}}